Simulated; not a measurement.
{"property": "adsorption energy beyond DFT", "adsorbate": "H2O", "adsorbate_name": "water", "adsorbate_formula": "H2O", "surface": "bare rutile TiO₂(110)", "series": ["Adsorption of the hydrides of C, N, O and F on bare rutile TiO₂(110), changing the element", "Adsorption of water and the alcohols, ROH, on bare rutile TiO₂(110), changing the group R", "Adsorption of OHx on bare rutile TiO₂(110), changing the number of H", "Adsorption of oxidants on bare rutile TiO₂(110), changing the oxidant", "Adsorption of H2O on the bare (110) faces of rutile oxides, changing the metal", "Adsorption of H2O on bare TiO₂ and SrTiO₃, changing the form and face", "Adsorption of H2O on rutile TiO₂(110), changing how the surface is ended"], "definition": "The energy of the slab with one adsorbate, less those of the relaxed clean slab and the free adsorbate, so that a negative one means binding. It has no zero-point, thermal or spin–orbit term.", "slab": "The slab was cut from the bulk crystal, with 3 trilayers, of which the lowest is held. Its back has split water, which stands in for the crystal below. Its cell has 78 O, 12 H and 36 Ti, and one adsorbate on one side, which is 0.87 per nm².", "structures": "A value beyond DFT is from single points on r²SCAN+rVV10's lattice and structures, and not at its own minimum. The structure with the adsorbate is the lowest found in which it stays whole, from poses that learned potentials proposed. Its O is bonded to 1 Ti of the surface. It donates 1 hydrogen bond.", "methods": {"RPA": "Exact exchange and the RPA's correlation on PBEsol's orbitals, with PAW, cutoffs of 570 eV for the orbitals and 200 eV for the response, and the DFT code's own corrections for that cutoff and for the mesh. It takes the whole slab, without spin, in a cell 22 Å high, with the k-point (0.5, 0.5), and the free adsorbate in a box. rSE adds renormalised single excitations.", "the functionals": "Plane-wave PAW DFT, with a dipole correction and Gaussian smearing of 0.01 eV, extrapolated to none. r²SCAN+rVV10 relaxed the slabs at a cutoff of 570 eV with a shifted 2×2 mesh. rev-vdW-DF2, RPBE-D3, HSE06-D3 and ωB97M-V are self-consistent single points on those structures, at 510 eV (570 for ωB97M-V). D3 is the dftd3 library's, with zero damping for RPBE and Becke–Johnson damping for HSE06. The free adsorbate is in a box, at Γ. The DFT code's cutoffs are the middle of a smooth edge, and its single points have its search for lower electronic states. The slab's runs have no spin, and that with the adsorbate was tested for a magnetic state."}, "known_errors": {"beyond DFT": "Against 13 measured energies of small molecules on bare TiO₂, RPA+rSE erred by 0.23 eV (29%) on average, nearly all by binding too strongly, which missed our marks; RPA erred by 0.06 eV (8%) on average, which met our marks; r²SCAN+rVV10 erred by 0.14 eV (18%) in the same cases. rSE can overshoot in bonds to a metal with an empty d shell. In 76 adsorptions on covalent faces, mostly weak ones (with a median of 0.4 eV), correcting a cluster to CCSD(T) moved RPA+rSE by 0.03 eV (6%) on average, and the RPA alone lay 0.09 eV (17%) from the result. In tests of convergence alone, a finer mesh or a higher response cutoff moved the RPA by 0.01 eV (1%) on average.", "the functionals": "Against 25 measured energies of small molecules on bare MgO, TiO₂ and ZnO, r²SCAN+rVV10 passed our check. It missed them by 0.12 eV on average (20% of their mean), always binding too strongly, and changes between like cases by 0.08 eV (23%). The other methods' errors in the energies were 9% in rev-vdW-DF2, 17% in RPBE-D3, 24% in HSE06-D3 and 19% in ωB97M-V. In 76 adsorptions of molecules on silicon and, less often, its oxide and nitride, mostly weak ones, the mean differences from our values corrected to CCSD(T) were 8% (0.05 eV) for r²SCAN+rVV10, 10% for rev-vdW-DF2, 12% for ωB97M-V, 15% for RPBE-D3 and 17% for HSE06-D3. In 70 random cases, two searches that were at least as thorough as this one differed by over 0.05 eV in five (by up to 1.2 eV, or about 50%), and in a sixth only one of them found a minimum with the molecule whole. So a lower structure is missed in a few per cent or more. In 25 cases, 1.3 to 2 times the area moved the energy by 0.02 eV on average (1%), and 0.19 at most. In 27 cases on nine crystalline faces, a slab half as thick again moved it by 0.01 eV on average (1%) and 0.08 at most, but on rutile TiO₂(110) the thickness moved it by up to 0.3 eV (12%)."}, "notes": ["Binding on this face swings with the number of layers. On the bare slab, split water is bound about 0.1 eV (8%) more strongly than the mean for six and seven layers, and NH₃ within 2% of it. The slab's highest filled level lies in its lower half, about 0.3 eV inside the upper half's gap."], "adsorption_energy_eV": {"RPA+rSE": -1.21, "RPA": -0.94, "r²SCAN+rVV10": -1.13, "rev-vdW-DF2": -0.97, "RPBE-D3": -0.85, "HSE06-D3": -1.06, "ωB97M-V": -1.11}, "agreement": "All the methods agree on the sign.", "parts_of_RPA+rSE_eV": {"without_correlation": -0.51, "RPA_correlation": -0.43, "single_excitations": -0.27}, "structure": {"about": "In Å, from the slab's nearest atom, with z along the outward normal.", "cell_ang": [[10.972, 0.0, 0.0], [3.312, 10.46, 0.0], [0.0, 0.0, 27.0]], "adsorbate": ["O -1.50 2.20 0.82", "H -0.96 1.38 0.84", "H -2.27 2.07 1.39"], "nearest_atoms_of_the_slab": ["O 0.00 0.00 0.00", "Ti -1.83 2.52 -1.33", "O 0.12 2.40 -1.24", "O -2.33 0.60 -1.24", "O -1.35 4.37 -1.13", "O -3.75 2.60 -1.07", "Ti 1.28 0.77 -1.09", "Ti -1.12 -0.99 -1.09", "O 2.44 1.65 -0.01", "O -2.31 -1.83 -0.01", "O -3.74 5.11 0.00", "Ti 0.55 4.25 -1.45", "Ti -4.22 0.76 -1.46", "O 0.11 -0.15 -2.55"]}, "run_times": ["the RPA on PBEsol's orbitals, in the DFT code, 2 runs (126 to 129 atoms): 49 to 50 s each on one H200.", "the RPA on PBEsol's orbitals, for the free adsorbate, in the DFT code (3 atoms): 14 s on one H200."]}